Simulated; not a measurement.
{"formula": "Cu3CoS4", "space_group": "I-42m", "property": "magnetocrystalline anisotropy and orbital moments", "method": {"name": "r²SCAN with spin–orbit coupling, in the projected form, by second variation, summed by tetrahedra", "program": "dft", "known_error": "On 20 ferromagnetic metals in our tests, given their measured structures and orders, it had the measured easy direction for 16 and the anisotropy constant within a factor of two for 10, but another order can reverse its sign. r²SCAN has no unique form for spins that can tilt. On 60 random magnets with small cells, in the DFT code but with smearing, older PAW data and coarser k-meshes, the spin–orbit part in its multicollinear form, which we trust less, differed from the projected form's by a median of 21%, and had the other sign for 6. In the projected form, second variation came within 10% of self-consistent runs for 56 of the 58 of those that had both."}, "notes": ["The anisotropy is for 0 K, and includes the dipolar energy. We haven't tested the orbital moments against measurements.", "An element's sites are numbered as they come in the structure.", "The remaining notes are on the crystal's structure and ground state.", "Without a U, r²SCAN can turn an insulating sulfide or selenide with moments into a metal, as r²SCAN did GaV₄S₈ in our tests, though most such metals had no gap in HSE06 either.", "r²SCAN can give a metal moments that are too large, or that the real one lacks, and can choose the wrong order."], "structure": {"cell": {"a": 5.16, "c": 10.301}, "sites": [["Cu", "2a", 0, 0, 0], ["Cu", "4d", 0, 0.5, 0.25], ["Co", "2b", 0, 0, 0.5], ["S", "8i", 0.2442, 0.2442, 0.3776]], "relaxed_in": "r²SCAN", "starting_structure": "a calculated one from the Alexandria database"}, "values": {"anisotropy_constant_MJ_per_m3": -0.15, "anisotropy_energy_meV_per_magnetic_atom": -0.13, "easy_plane_at_right_angles_to": "c", "direction_is_clear_of_the_k_point_error": true, "spin_magnetisation_T": 0.14, "orbital_moments_μB": {"spins along c": {"Cu1": 0.014, "Cu2": 0.011, "Co": 0.071, "S": -0.002}, "spins along a": {"Cu1": 0.012, "Cu2": 0.012, "Co": 0.073, "S": -0.003}}}, "ground_state": {"method": "r²SCAN", "program": "dft", "energy_above_hull_meV_per_atom": 37, "magnetic_order": "ferromagnetic"}, "notes_on_the_results": {"notes": ["Spin–orbit coupling is added to the collinear state by second variation. In r²SCAN the spin moments within atomic spheres are Cu1 −0.11, Cu2 −0.09, Co 1.88 μB.", "The spins lie in the plane at right angles to c. Along c they cost 0.129 meV per magnetic atom more, so K = −0.151 MJ/m³, to within about 0.066 from the k-points and how they are summed.", "In meV per magnetic atom, the energy along a less that along c is made of −0.113 from spin–orbit coupling in second variation with smearing, −0.015 from removing the smearing and −0.001 from the dipolar fields between the atoms (without a sample's shape). Half the change in each element's spin–orbit energy is Cu −0.005, Co −0.103, S −0.008. That splits what two elements cause together equally between them, and would add up to the first part if second order were exact.", "Orbital moments are means over a site's atoms, projected on orthogonalised (Löwdin) atomic orbitals, in second variation, and positive where parallel to the atom's spin.", "The anisotropy field 2|K|/M would be 2.70 T, but no field, magnetic hardness or energy product is given as a value where μ₀M is under 0.2 T.", "The dipolar part is summed over the spin density of the run without spin–orbit coupling. It leaves out each atom's field on itself, taking an atom to be all the points that lie nearest to it.", "In its projected form, r²SCAN sees the spin density only along the direction that is being tested, so a tilt of the spins away from that direction has no exchange field.", "The finest k-mesh has 6,615 points. The directions' energies are summed on it by tetrahedra, which have no smearing but converge more slowly with the k-mesh. The density, the spin and orbital moments and the elements' shares have a Gaussian smearing of 0.1 eV. The PAW data and the cutoff, of 561 eV, are the defaults of the DFT code."]}, "run_times": {"this_property": ["r²SCAN single point (8 atoms, 245 k-points, spin-polarised): 24 s on 4 vCPUs (Intel Xeon).", "NumPy and SciPy, dipolar sum over the spin density: 5 s on 4 vCPUs (Intel Xeon).", "r²SCAN single point with force-theorem magnetic anisotropy, continued from the converged state, 2 runs (8 atoms, 245 k-points, spin-polarised): 2.6 min (1,960-point k-mesh for the non-self-consistent bands) and 4.2 min (6,615-point k-mesh for the non-self-consistent bands) on 4 vCPUs (Intel Xeon).", "Together these used 29 vCPU-minutes."]}}